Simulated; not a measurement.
{"formula": "SrCuAlSe3", "space_group": "P2_1/m", "property": "refractive index and optical absorption", "method": {"name": "r²SCAN by independent particles, moved to HSE06's gap, without excitons, local fields, phonons or spin–orbit coupling", "program": "dft", "known_error": "In our tests on 54 crystals with direct gaps over 1.2 eV, it missed the refractive index measured below the gap by 3% on average, while Abbe numbers were about a quarter too high, and absorption near the edge was often only half the measured."}, "notes": ["The onsets share the error of HSE06's gap. In our tests on 80 compounds of Cu or Ag, HSE06 missed the measured gap by 0.35 eV on average, and was usually too narrow.", "Coordinates of k are in the reciprocal axes of the conventional cell.", "The remaining notes are on the crystal's structure and ground state.", "r²SCAN puts Cu's and Ag's filled d levels too high, so such a compound's gap is typically 0.6 to 1.1 eV too narrow, and can close."], "caution": "Some of these results are doubtful; see the notes after them.", "structure": {"cell": {"a": 8.087, "b": 3.926, "c": 8.738, "beta": 105.47}, "sites": [["Sr", "2e", 0.1955, 0.25, 0.2542], ["Cu", "2e", 0.0667, 0.25, 0.5783], ["Al", "2e", 0.6674, 0.25, 0.1502], ["Se", "2e", 0.1213, 0.25, 0.8678], ["Se", "2e", 0.5529, 0.25, 0.8529], ["Se", "2e", 0.7532, 0.25, 0.4527]], "relaxed_in": "r²SCAN", "starting_structure": "a calculated one from the Open Quantum Materials Database"}, "values": {"refractive_index_at_long_wavelengths": 2.61, "electronic_permittivity": 6.82, "refractive_index_at_589_nm": 2.77, "refractive_index_at_589_nm_by_polarisation": {"along b": 2.67, "at 35° from c": 2.7, "at 50° from a": 2.94}, "birefringence_at_long_wavelengths": 0.134, "birefringence_at_589_nm": 0.265, "abbe_number": null, "onset_of_direct_absorption_at_1_per_μm_eV": 1.81, "onset_above_band_gap_eV": 0.05, "onset_of_direct_absorption_at_10_per_μm_eV": 3.21, "direct_absorption_at_589_nm_per_μm": 0.87, "efficiency_of_an_ideal_solar_cell_0.5_μm_thick_by_direct_absorption_percent": 21.0}, "ground_state": {"method": "r²SCAN", "program": "dft", "energy_above_hull_meV_per_atom": 95, "magnetic_order": "none"}, "notes_on_the_results": {"notes": ["Every transition is moved up by 0.54 eV, which makes the least direct gap 1.76 eV, as in HSE06. That is also its band gap.", "The transition across r²SCAN's least direct gap, at the zone-boundary point k = (0, 0, 0.5), is weak: its Kane energy 2|p|²/m is 0.51 eV, as a mean over polarisations. The first transition at that point whose mean Kane energy is 1 eV or more lies 1.94 eV higher.", "Some polarisation reaches 1 per μm at 1.76 eV, and at 2.55 eV all of them do, a spread of 0.79 eV. The first polarisation lies along b and the last at 25° from c, 90° apart. In between, the strongest absorption falls back to 0.86 per μm, at 2.26 eV.", "Up to 9 eV, the mean ε₂, smoothed by 0.1 eV, has peaks of 0.44 at 1.9 eV and 12 at 6.1 eV.", "Light of 589 nm lies above the direct gap, so the index there is the real part of a complex one, which we haven't tested and which can change fast with the wavelength. The mean index rises by 0.1668 from 656 to 486 nm, for an Abbe number of 10.6, which doesn't count, since the crystal absorbs at or near those wavelengths.", "Sunlight (AM1.5G) offers 20.8 mA/cm² above the band gap of 1.76 eV, of which a film 500 nm thick on a mirror, with no reflection at its front, absorbs 15.7. With only the radiative loss of a perfect absorber with that gap, a film's efficiency would be 21.0%."]}, "run_times": {"this_property": ["HSE06 single point with band energies (12 atoms, 70 k-points, bands at 4 k-points): 38 s on 16 vCPUs (AMD EPYC).", "r²SCAN single point with independent-particle optics (12 atoms, 72 k-points, 36-point k-mesh for the optics, 141 bands, k·p interpolation between the k-points): 77 s on 4 vCPUs (AMD EPYC).", "r²SCAN single point with independent-particle optics (12 atoms, 72 k-points, 1 k-point for the optics, 28 empty bands): 26 s on 4 vCPUs (AMD EPYC).", "Together these used 17 vCPU-minutes."]}}